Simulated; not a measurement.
{"formula": "Ca3Ni4Al4", "space_group": "I-43m", "property": "plasma frequency and Fermi velocity", "method": {"name": "r²SCAN", "program": "The DFT code and BoltzTraP2 26.3.1", "known_error": "In our tests on 28 metals, its plasma frequencies missed the measured ones by 13% in the median and were mostly too high, most of all in the magnets Fe and FeSn, at 1.7 and 2.6 times the measured."}, "notes": ["BoltzTraP2 interpolated the bands from 120 irreducible k-points. The sums over the Fermi surface are at 300 K, without spin–orbit coupling. The plasma frequency is Drude's, unscreened. All electrons are taken to have one mean free path λ, which isn't calculated. Correlations that make electrons heavier are left out."], "values": {"plasma_frequency_eV": 2.84, "rms_fermi_velocity_1e5_m_per_s": 3.61, "resistivity_times_mean_free_path_1e-16_ohm_m2": 22.8}, "structure": {"cell": {"a": 7.368}, "sites": [["Ca", "6b", 0, 0.5, 0.5], ["Ni", "8c", 0.1227, 0.1227, 0.1227], ["Al", "8c", 0.3062, 0.3062, 0.3062]], "relaxed_in": "r²SCAN", "starting_structure": "a calculated one from the Alexandria database"}, "ground_state": {"method": "r²SCAN", "program": "dft", "energy_above_hull_meV_per_atom": 66, "magnetic_order": "none"}, "notes_on_the_results": {"notes": ["On their own k-mesh, these sums have 0.43 states per eV and atom at the Fermi level."]}, "run_times": {"this_property": ["r²SCAN single point with band energies, 2 runs (11 atoms, 6×6×6 k-mesh): 17 s (bands at 29 k-points) and 22 s (bands at 56 k-points) on 4 vCPUs (AMD EPYC).", "r²SCAN single point with band energies, 3 runs (11 atoms, 6×6×6 k-mesh): from 11 s (bands at 120 k-points) to 36 s (bands at 320 k-points) on 16 vCPUs (AMD EPYC), summing to 79 s.", "BoltzTraP2, band interpolation and Boltzmann transport, 3 runs (11 atoms): from 4 s (8 bands, 29 irreducible k-points) to 5 s (8 bands, 120 irreducible k-points) on 4 vCPUs (AMD EPYC), summing to 13 s.", "Together these used 25 vCPU-minutes."]}}